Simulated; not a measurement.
{"formula": "Cs2Pb3Br8", "space_group": "C2/m", "property": "band gap", "method": {"name": "HSE06, without phonons or spin–orbit coupling, but for the values that name the coupling", "program": "dft", "known_error": "In our tests on ten halides of Tl or Pb, HSE06 without spin–orbit coupling missed the measured gap by 0.3 eV on average, either way."}, "notes": ["The change that spin–orbit coupling makes to the gap is from HSE06 made self-consistent with it.", "In our tests on five halides of Tl or Pb, HSE06's gap with the coupling was 0.4 to 1.0 eV narrower than the measured one.", "Coordinates of k are in the reciprocal axes of the conventional cell."], "structure": {"cell": {"a": 17.147, "b": 8.809, "c": 7.783, "beta": 107.71}, "sites": [["Cs", "4i", 0.2636, 0, 0.8246], ["Pb", "2a", 0, 0, 0], ["Pb", "4h", 0, 0.2573, 0.5], ["Br", "4i", 0.106, 0, 0.3949], ["Br", "4i", 0.3862, 0, 0.5319], ["Br", "8j", 0.1024, 0.2368, 0.891]], "relaxed_in": "r²SCAN+rVV10", "starting_structure": "a calculated one from the Alexandria database"}, "values": {"band_gap_eV": 3.91, "gap_type": "direct", "valence_top_at": "zone-boundary point k = (1, 0, 0)", "conduction_bottom_at": "zone-boundary point k = (1, 0, 0)", "least_direct_gap_eV": 3.91, "band_gap_with_spin_orbit_eV": 3.4, "least_direct_gap_with_spin_orbit_eV": 3.4}, "ground_state": {"method": "r²SCAN+rVV10", "program": "dft", "energy_above_hull_meV_per_atom": 65, "band_gap_eV": 3.42, "band_gap_with_spin_orbit_eV": 2.91, "magnetic_order": "none"}, "run_times": {"this_property": ["HSE06 single point with band energies, 2 runs (13 atoms): 21 s (9 k-points, bands at 1 k-point) and 28 s (12 k-points, bands at 6 k-points) on 16 vCPUs (Intel Xeon).", "HSE06+SOC single point with band energies (13 atoms, 9 k-points, bands at 1 k-point): 57 s on 32 vCPUs (Intel Xeon).", "Together these used 43 vCPU-minutes."]}}